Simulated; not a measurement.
{"formula": "MgSiN2", "space_group": "I-42d", "property": "relaxed structure and formation energy", "method": {"name": "r²SCAN", "program": "dft", "known_error": "On compounds other than oxides and halides in our tests, it missed measured formation enthalpies by 0.06 eV per atom and volumes by 1.6% on average. Its competing phases and elements may have used any of our builds. Put on one zero, their energies agreed within 0.13 meV per atom in nine of ten, but about one magnetic run in fifty ended in another state."}, "notes": ["A learned potential took the relaxation's first steps, and DFT finished it. No distortion of lower symmetry was looked for, except any that an order of spins or orbitals brings, so the crystal may be unstable against one.", "The hull is built from a list of measured and predicted phases of these elements, in the same method. Most of those were relaxed by a learned potential and then loosely by DFT, which in a few left the potential's cell as it was.", "The formation energy is relative to hcp Mg, diamond Si and N₂ molecules.", "The relaxed crystal is itself among the listed phases, one from the Materials Project.", "The gap in r²SCAN is typically 20 to 30% too narrow, by our tests."], "values": {"formation_energy_eV_per_atom": -1.336, "energy_above_hull_meV_per_atom": 33, "cohesive_energy_eV_per_atom": 5.33, "band_gap_eV": 4.05, "gap_is_direct": false, "least_direct_gap_eV": 4.28, "density_g_per_cm3": 3.16, "volume_Å3_per_atom": 10.56, "magnetic_order": "none", "dimensions_of_bonding": 3, "is_polar": false, "nearest_neighbours_Å": {"Si–N": 1.75, "Mg–N": 2.09}, "neighbours": {"Mg": "4 N at 2.09 Å [MgN₄ tetrahedron, angles 103 to 123°]", "Si": "4 N at 1.75 Å [SiN₄ tetrahedron]", "N": "2 Si at 1.75 Å (121° apart) and 2 Mg at 2.09 Å"}, "shortest_distances_of_other_pairs_Å": {"Mg–Mg": 3.05, "Mg–Si": 3.05, "Si–Si": 3.05}, "lowest_mixture_of_other_formulas": [{"formula": "Mg5Si2N6", "space_group": "C2/m", "share_of_atoms": 0.65, "formation_energy_eV_per_atom": -1.085, "structure_is_by_analogy": true}, {"formula": "Si3N4", "space_group": "P6_3/m", "share_of_atoms": 0.35, "formation_energy_eV_per_atom": -1.283, "structure_is_from": "the Materials Project"}], "energy_above_that_mixture_meV_per_atom": -182}, "measured": ["Measured on MgSiN2 (wurtzite-type superstructure, orthorhombic, Pna21): band gap 5.6 eV (powder, X-ray absorption and emission spectroscopy).", "Measured on MgSiN2 (Pna21): density 3.12 g/cm³ (X-ray density, X-ray powder diffraction).", "Measured on MgSiN2 (Pna21): smallest direct gap 6.35 eV (film, optical transmittance)."], "structure": {"cell": {"a": 4.592, "c": 8.012}, "sites": [["Mg", "4a", 0, 0, 0], ["Si", "4b", 0, 0, 0.5], ["N", "8d", 0.3126, 0.25, 0.125]], "relaxed_in": "r²SCAN", "before_relaxation": {"source": "a calculated one from the Materials Project", "space_group": "I-42d", "cell": {"a": 4.582, "c": 8}, "sites": [["Mg", "4a", 0, 0, 0], ["Si", "4b", 0, 0, 0.5], ["N", "8d", 0.3129, 0.25, 0.125]]}}, "notes_on_the_results": {"notes": ["Through its 4 N, Mg shares corners with 4 Mg (Mg–N–Mg 93°) and 8 Si. Through its 4 N, Si shares corners with 8 Mg and 4 Si (Si–N–Si 121°).", "The crystal lies 33 meV per atom above another structure of this formula, one from the Materials Project in space group Pna2_1. That structure has a formation energy of −1.369 eV per atom and 10.6 Å³ per atom, and is listed with 16 atoms in its primitive cell. On its own mesh of k-points, that structure's gap is 4.8 eV in r²SCAN. The Materials Project or the COD lists a sample in that space group.", "No moments survive from a start with parallel spins.", "The band gap is indirect, from a point near k = (0.32, 0.02, 1) to Γ. The least direct gap lies at Γ. Here k is in the reciprocal axes of the conventional cell."]}, "run_times": {"relaxation_and_ground_state": ["The learned potential PET-MAD, first guess at the structure, which DFT may not use (8 atoms): 15 s on 4 vCPUs (Intel Xeon).", "r²SCAN single point, 2 runs (8 atoms): 5 s (5×5×5 k-mesh, spin-polarised) and 9 s (432 k-points) on 4 vCPUs (AMD EPYC).", "r²SCAN relaxation (8 atoms, 5×5×5 k-mesh, 6 steps): 6 s on 4 vCPUs (AMD EPYC).", "r²SCAN single point with band energies, 3 runs (8 atoms, 5×5×5 k-mesh): from 5 s (bands at 23 k-points) to 8 s (bands at 71 k-points) on 4 vCPUs (AMD EPYC), summing to 20 s.", "Together these used 3.7 vCPU-minutes."]}}